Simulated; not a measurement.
{"material": "amorphous Be₀.₆Ti₀.₄O₁.₄ on 4H-SiC", "family": "amorphous insulators on GaN and silicon carbide", "design": {"channel": "4H-SiC", "host": "Be", "guest": "Ti", "share": 0.4, "nitrogen": 0}, "what": "one cell of amorphous Be₀.₆Ti₀.₄O₁.₄", "formula": "Be30Ti20O70", "method": "Quenched from the melt with the learned potential PET-MAD, which also gave the vibrations, and relaxed with its cell in r²SCAN (our DFT code). The gap with vibrations is from one snapshot, so its difference from the gap at rest is noisy. A gap is at Γ. It passes over one filled level for every 20 anions, and up to as many empty ones that are spread over fewer than ten atoms. The optical permittivity is from r²SCAN in VASP.", "check_against_measurements": {"summary": "Barriers for holes were compared with 18 photoemission values from three groups, mostly of simple oxides on GaN. A change of insulator within one group's values was 0.63 eV off, against 1.03 eV for predicting no change, but among the metal oxides alone it was hardly better than predicting no change. Barriers for electrons failed the same check (1.6 eV off, no better than no change), and oxynitrides, the interface's own dipole and the other properties are unchecked.", "properties": {"barrier for holes": {"bar": "missed, with an error in a change of 0.63 eV, where 0.5 was allowed and predicting no change gives 1.03", "least_change_taken_as_resolved": "0.65 eV"}}, "failed": {"barrier for electrons": "an error in a change of 1.63 eV, against a bar of 0.50 and 1.60 for predicting no change"}}, "known_limit": "Against 12 measured cases on GaN and SiC, ten of this method's conduction edges were within about 0.8 eV, as often high as low. MgO's was about 3 eV too low, and that of an oxide of Al and Ti 1.5 eV too high. So a change in the barrier for electrons between insulators was no better than predicting none.", "caveats": ["By our own rule, a cell is partly crystallised if its cations' strongest Bragg peak is over half a perfect crystal's. Glassy ones have 0.15 to 0.4 of it, and some lie between.", "The hybrid's gaps of these glasses can miss those of real films by about 2 eV either way. Silica's is 9.9 eV against a measured 8.9 (Afanas'ev and Stesmans, 2000), and MgO's barriers on GaN are 2.3 eV for holes and 0.1 for electrons, against a measured 1.2 and 2.8 (Supardan and colleagues, 2019)."], "quench_ps": 14.7, "partly_crystallised": false, "density_g_cm3": 3.087, "optical_permittivity_zz": 3.955, "gap_ev": {"r2scan": 3.363, "hse06": 4.621, "dielectric_dependent_pbe0": 5.422, "dielectric_dependent_pbe0_with_vibrations": 5.143}, "cations": {"Be": {"anions_around": 3.533, "median_bond_angstrom": 1.6}, "Ti": {"anions_around": 5.5, "median_bond_angstrom": 1.921}}, "largest_force_left_ev_angstrom": 0.018, "structure_from_learned_potential": {"lattice_angstrom": [[10.84, 0.0, 0.0], [0.0, 10.84, 0.0], [0.0, 0.0, 10.84]], "sites_fractional": [["O", 0.9736, 0.0201, 0.3612], ["O", 0.5738, 0.7417, 0.9502], ["Ti", 0.3295, 0.473, 0.5054], ["O", 0.5715, 0.1673, 0.8449], ["O", 0.2522, 0.3299, 0.5658], ["Be", 0.7139, 0.4259, 0.724], ["Be", 0.3759, 0.9281, 0.9641], ["O", 0.3258, 0.8201, 0.5475], ["O", 0.1748, 0.1957, 0.3933], ["Ti", 0.1421, 0.3411, 0.3168], ["O", 0.6673, 0.0113, 0.0418], ["O", 0.6864, 0.9156, 0.677], ["Be", 0.3074, 0.7715, 0.8007], ["O", 0.9081, 0.4004, 0.0382], ["Be", 0.0809, 0.1175, 0.2959], ["O", 0.4638, 0.1712, 0.5576], ["Be", 0.6797, 0.2335, 0.772], ["O", 0.9077, 0.7115, 0.2787], ["O", 0.2736, 0.0433, 0.9506], ["Be", 0.7653, 0.3292, 0.5378], ["Be", 0.827, 0.7988, 0.1991], ["Ti", 0.5358, 0.6195, 0.8408], ["Be", 0.5342, 0.2267, 0.1824], ["Be", 0.2118, 0.0294, 0.8114], ["Be", 0.2361, 0.7648, 0.2449], ["O", 0.4816, 0.4217, 0.5554], ["O", 0.8888, 0.7626, 0.707], ["O", 0.0049, 0.248, 0.2597], ["Be", 0.8886, 0.8396, 0.9855], ["O", 0.659, 0.2967, 0.6319], ["Ti", 0.2891, 0.1641, 0.5373], ["O", 0.2766, 0.441, 0.7937], ["O", 0.6024, 0.2761, 0.0626], ["Ti", 0.0566, 0.8189, 0.764], ["O", 0.2419, 0.8959, 0.7517], ["Be", 0.3608, 0.6937, 0.5972], ["Ti", 0.5923, 0.5747, 0.5302], ["O", 0.2848, 0.4572, 0.3405], ["O", 0.4334, 0.5461, 0.9494], ["O", 0.367, 0.0712, 0.3909], ["Be", 0.8132, 0.0262, 0.3335], ["Be", 0.3592, 0.432, 0.9052], ["Ti", 0.3557, 0.0052, 0.2378], ["Be", 0.8693, 0.2491, 0.3011], ["O", 0.4483, 0.6367, 0.489], ["Ti", 0.2757, 0.1971, 0.0354], ["O", 0.3054, 0.6478, 0.1606], ["O", 0.954, 0.9484, 0.0858], ["O", 0.1843, 0.0249, 0.5487], ["O", 0.3336, 0.8513, 0.3105], ["Be", 0.6393, 0.9582, 0.1761], ["O", 0.4218, 0.6984, 0.7372], ["Ti", 0.7346, 0.4014, 0.0193], ["Be", 0.7617, 0.0364, 0.6108], ["Ti", 0.632, 0.0059, 0.8618], ["O", 0.7229, 0.3514, 0.8467], ["O", 0.0832, 0.4991, 0.2173], ["O", 0.7998, 0.7579, 0.0665], ["O", 0.3863, 0.2974, 0.9492], ["O", 0.8815, 0.1576, 0.9552], ["Be", 0.6304, 0.8479, 0.5605], ["Be", 0.1977, 0.5514, 0.7338], ["O", 0.9095, 0.0143, 0.6185], ["Ti", 0.0283, 0.9735, 0.5149], ["O", 0.057, 0.9936, 0.8118], ["O", 0.2001, 0.3115, 0.1498], ["O", 0.0054, 0.2373, 0.7235], ["O", 0.1747, 0.6873, 0.7972], ["O", 0.2528, 0.5862, 0.5991], ["O", 0.3163, 0.7812, 0.9472], ["Ti", 0.0694, 0.4046, 0.0578], ["O", 0.1726, 0.0454, 0.1963], ["O", 0.8064, 0.1407, 0.2301], ["O", 0.4871, 0.9458, 0.8682], ["Be", 0.4034, 0.8577, 0.4402], ["Be", 0.09, 0.9414, 0.1335], ["O", 0.6906, 0.5507, 0.9686], ["O", 0.247, 0.1585, 0.7263], ["Be", 0.6839, 0.68, 0.0399], ["O", 0.8136, 0.9199, 0.8778], ["O", 0.4296, 0.8883, 0.1015], ["O", 0.1347, 0.5415, 0.9899], ["O", 0.6392, 0.5063, 0.386], ["Ti", 0.5564, 0.0831, 0.4156], ["Be", 0.6752, 0.361, 0.3239], ["Be", 0.2254, 0.8915, 0.606], ["O", 0.6267, 0.5431, 0.7103], ["Ti", 0.9277, 0.1104, 0.7951], ["Be", 0.7964, 0.8584, 0.7532], ["Be", 0.5274, 0.2934, 0.5857], ["Be", 0.6407, 0.549, 0.2453], ["O", 0.5351, 0.9095, 0.4752], ["O", 0.7954, 0.3151, 0.4022], ["O", 0.6996, 0.7187, 0.5416], ["Ti", 0.8291, 0.0635, 0.0802], ["Be", 0.5211, 0.2442, 0.952], ["O", 0.7076, 0.4348, 0.1936], ["O", 0.1377, 0.2822, 0.9326], ["Be", 0.8383, 0.7066, 0.5846], ["O", 0.0429, 0.4344, 0.4357], ["O", 0.0807, 0.8286, 0.5857], ["O", 0.7244, 0.0603, 0.4638], ["O", 0.825, 0.4316, 0.6216], ["O", 0.5855, 0.6592, 0.1683], ["Be", 0.2268, 0.5634, 0.2551], ["Ti", 0.164, 0.3042, 0.7645], ["O", 0.7624, 0.12, 0.7369], ["O", 0.1475, 0.8115, 0.1343], ["O", 0.1625, 0.6775, 0.3396], ["Ti", 0.4455, 0.718, 0.0811], ["O", 0.015, 0.776, 0.9317], ["O", 0.7605, 0.9176, 0.2456], ["Ti", 0.1608, 0.707, 0.9935], ["Ti", 0.011, 0.6108, 0.3449], ["Ti", 0.9782, 0.4796, 0.5823], ["O", 0.5738, 0.2485, 0.32], ["O", 0.0734, 0.4706, 0.7148], ["O", 0.5417, 0.0174, 0.2586], ["O", 0.4017, 0.1608, 0.1438], ["O", 0.9386, 0.6302, 0.5139]]}, "structure_after_r2scan": {"lattice_angstrom": [[10.716, -0.026, 0.004], [-0.026, 10.989, 0.065], [0.004, 0.065, 10.725]], "sites_fractional": [["O", 0.9735, 0.02, 0.3593], ["O", 0.5739, 0.7403, 0.9503], ["Ti", 0.3255, 0.4735, 0.5071], ["O", 0.5703, 0.1654, 0.8444], ["O", 0.2473, 0.3299, 0.57], ["Be", 0.7123, 0.4239, 0.723], ["Be", 0.3785, 0.9282, 0.9643], ["O", 0.3242, 0.815, 0.5485], ["O", 0.1704, 0.1954, 0.3966], ["Ti", 0.1391, 0.341, 0.318], ["O", 0.6663, 0.0118, 0.0393], ["O", 0.6866, 0.9175, 0.6756], ["Be", 0.3098, 0.7699, 0.8009], ["O", 0.9084, 0.3995, 0.0365], ["Be", 0.0801, 0.1193, 0.2949], ["O", 0.4631, 0.1741, 0.5574], ["Be", 0.6795, 0.2328, 0.771], ["O", 0.8998, 0.7048, 0.2788], ["O", 0.2759, 0.0414, 0.9523], ["Be", 0.7674, 0.3296, 0.5374], ["Be", 0.821, 0.7965, 0.2015], ["Ti", 0.5379, 0.6164, 0.8431], ["Be", 0.5348, 0.2263, 0.1822], ["Be", 0.2143, 0.0279, 0.8124], ["Be", 0.235, 0.7648, 0.2468], ["O", 0.4789, 0.4222, 0.5574], ["O", 0.8875, 0.7644, 0.7087], ["O", 0.0036, 0.2477, 0.2578], ["Be", 0.8899, 0.8439, 0.9863], ["O", 0.6582, 0.298, 0.6306], ["Ti", 0.2872, 0.1647, 0.5396], ["O", 0.279, 0.4421, 0.7929], ["O", 0.6048, 0.275, 0.0623], ["Ti", 0.0582, 0.8207, 0.7666], ["O", 0.2434, 0.8947, 0.7537], ["Be", 0.358, 0.6895, 0.5968], ["Ti", 0.5907, 0.5751, 0.531], ["O", 0.2838, 0.457, 0.3406], ["O", 0.4348, 0.542, 0.9521], ["O", 0.3659, 0.074, 0.3895], ["Be", 0.8114, 0.024, 0.3318], ["Be", 0.3605, 0.4302, 0.9064], ["Ti", 0.3568, 0.0068, 0.2375], ["Be", 0.8664, 0.2455, 0.299], ["O", 0.4447, 0.6342, 0.4858], ["Ti", 0.2734, 0.1965, 0.0347], ["O", 0.3032, 0.6504, 0.1604], ["O", 0.9551, 0.9516, 0.0847], ["O", 0.1901, 0.0215, 0.549], ["O", 0.3309, 0.8537, 0.3116], ["Be", 0.6367, 0.9577, 0.1748], ["O", 0.4222, 0.6946, 0.7371], ["Ti", 0.7344, 0.4029, 0.0181], ["Be", 0.7621, 0.0371, 0.609], ["Ti", 0.6325, 0.0066, 0.8579], ["O", 0.7213, 0.3495, 0.8466], ["O", 0.0825, 0.4974, 0.2174], ["O", 0.7993, 0.7611, 0.0653], ["O", 0.3871, 0.2963, 0.9471], ["O", 0.8852, 0.159, 0.9517], ["Be", 0.6295, 0.8488, 0.5604], ["Be", 0.1958, 0.5517, 0.7386], ["O", 0.9107, 0.0142, 0.6187], ["Ti", 0.0307, 0.9745, 0.5141], ["O", 0.0594, 0.995, 0.8107], ["O", 0.2021, 0.3131, 0.15], ["O", 0.0093, 0.2368, 0.717], ["O", 0.1755, 0.6879, 0.7986], ["O", 0.2465, 0.585, 0.5991], ["O", 0.3197, 0.781, 0.9488], ["Ti", 0.0724, 0.4051, 0.0552], ["O", 0.1725, 0.0492, 0.1951], ["O", 0.8046, 0.138, 0.2284], ["O", 0.4874, 0.9433, 0.8644], ["Be", 0.4024, 0.8563, 0.4411], ["Be", 0.0915, 0.9437, 0.1337], ["O", 0.6935, 0.5526, 0.965], ["O", 0.2487, 0.1568, 0.7266], ["Be", 0.6864, 0.679, 0.0379], ["O", 0.816, 0.9236, 0.8762], ["O", 0.4368, 0.8889, 0.1027], ["O", 0.1376, 0.5431, 0.9897], ["O", 0.6419, 0.5061, 0.3883], ["Ti", 0.555, 0.0859, 0.4164], ["Be", 0.6747, 0.3605, 0.3241], ["Be", 0.2267, 0.8899, 0.6068], ["O", 0.627, 0.5405, 0.7102], ["Ti", 0.9305, 0.1105, 0.7907], ["Be", 0.797, 0.8607, 0.7527], ["Be", 0.5257, 0.2954, 0.5848], ["Be", 0.6438, 0.5478, 0.2464], ["O", 0.5328, 0.9111, 0.4756], ["O", 0.7958, 0.3131, 0.4009], ["O", 0.6973, 0.7204, 0.5429], ["Ti", 0.8297, 0.0649, 0.076], ["Be", 0.5222, 0.2426, 0.9516], ["O", 0.7072, 0.4345, 0.1935], ["O", 0.1387, 0.2826, 0.932], ["Be", 0.8376, 0.7073, 0.5867], ["O", 0.0411, 0.4347, 0.4373], ["O", 0.0804, 0.8306, 0.5852], ["O", 0.7244, 0.0603, 0.4626], ["O", 0.8253, 0.4314, 0.6211], ["O", 0.5884, 0.6571, 0.1702], ["Be", 0.224, 0.5626, 0.2549], ["Ti", 0.168, 0.305, 0.7598], ["O", 0.7625, 0.1219, 0.7329], ["O", 0.1479, 0.8154, 0.1361], ["O", 0.1604, 0.674, 0.3401], ["Ti", 0.4491, 0.7205, 0.0836], ["O", 0.0167, 0.7793, 0.9339], ["O", 0.7564, 0.9142, 0.2483], ["Ti", 0.164, 0.7071, 0.9977], ["Ti", 0.0072, 0.6074, 0.3452], ["Ti", 0.98, 0.4821, 0.5865], ["O", 0.5722, 0.25, 0.3209], ["O", 0.0708, 0.4698, 0.724], ["O", 0.5425, 0.0231, 0.2576], ["O", 0.4024, 0.1619, 0.1422], ["O", 0.9384, 0.6306, 0.5169]]}, "run_times": ["r²SCAN and HSE06 on the channel's crystal in our DFT code (8 atoms): 8 s on 16 vCPUs (Intel Xeon).", "melt, quench and vibrations of the glass with PET-MAD, 6 runs (120 atoms): 2,439 to 3,404 s each on 4 vCPUs (AMD EPYC).", "r²SCAN relaxation of the glass in our DFT code, 6 runs (120 atoms): 126 to 853 s each on 16 vCPUs (AMD EPYC, Intel Xeon).", "levels of the glass in our DFT code, once with HSE06 and twice with dielectric-dependent PBE0, 6 runs (120 atoms): 189 to 798 s each on 16 vCPUs (AMD EPYC, Intel Xeon).", "melt and quench of the insulator on the channel with PET-MAD, 10 runs (295 atoms): 785 to 1,847 s each on 16 vCPUs (AMD EPYC, Intel Xeon).", "r²SCAN relaxation of the stack in our DFT code, 10 runs (391 atoms): 169 to 336 s each on 16 vCPUs (AMD EPYC, Intel Xeon)."]}